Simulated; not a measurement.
{"formula": "SrCuP", "space_group": "P6_3/mmc", "property": "Seebeck coefficient against doping and temperature", "of": {"carriers": "holes"}, "method": {"name": "Boltzmann equation at a constant relaxation time, on HSE06's bands with spin–orbit coupling", "program": "The DFT code and BoltzTraP2 26.3.1", "known_error": "In our tests on five undoped semimetals at 300 K, it had the wrong sign in two, and missed the measured coefficients by 8 to 79 μV/K, while it gave another, Fe₂VAl, a false gap of about 1 eV. In later tests with the DFT code on ScAs and WSi₂, whose bands overlap by over 1 eV, it had the right signs, and missed their small coefficients by up to 7 μV/K. Our only test on a doped crystal whose bands overlap by over 0.1 eV in r²SCAN was Cu₃SbSe₄, which is really a semiconductor, and there it missed measured coefficients by up to 370 μV/K. Our tests had bands that were fitted to HSE06's levels at fewer k-points. Our checks add no k-points between the lines that a note describes, so a value can occasionally be off by several times what they show, above all where many bands cross near an edge, as in a supercell."}, "notes": ["The undoped values hang on the gap, and the coefficient above all on the assumption that electrons and holes have the same relaxation time. At 300 K they hold only for a perfect crystal, since a real one's defects can outnumber so few carriers.", "Each mass is that of one parabolic band with as many holes and the same conductivity or Seebeck coefficient. Those are of the holes alone, and count the undoped crystal's own among them.", "The values without an axis are for grains of all orientations side by side.", "While one sign of carrier conducts, the coefficient depends on how the relaxation time changes with energy, and not on its length. The second set of values has scattering in proportion to the density of states, which in doped crystals missed measurements by more, nearly always falling short, and sometimes had the wrong sign.", "The highest power factor is sought among the dopings of 10¹⁷ to 10²¹ per cm³ that give the coefficient the carriers' own sign, and leave the Fermi level within 0.5 eV of the gap.", "Doping only moves the Fermi level in the static crystal's bands, which is crude at 10²¹ per cm³. Phonon drag and polarons are left out, and whether the crystal can be so doped or so heated isn't calculated."], "caution": "Some of these results are doubtful; see the notes after them.", "structure": {"cell": {"a": 4.103, "c": 8.514}, "sites": [["Sr", "2a", 0, 0, 0], ["Cu", "2c", "1/3", "2/3", 0.25], ["P", "2d", "1/3", "2/3", 0.75]], "relaxed_in": "r²SCAN", "starting_structure": "a calculated one from the Materials Project"}, "values": {"net_doping_per_cm3": [1e+18, 1e+19, 1e+20, 1e+21], "seebeck_coefficient_microvolt_per_K": {"300 K": [394, 208, 68, null], "600 K": [214, 282, 125, null], "900 K": [112, 186, 166, null]}, "seebeck_coefficient_with_scattering_by_density_of_states_microvolt_per_K": {"300 K": [321, 151, 38, null], "600 K": [315, 232, 77, null], "900 K": [229, 222, 110, null]}, "seebeck_coefficient_by_axis_microvolt_per_K": {"a": {"300 K": [394, 209, 69, null], "600 K": [221, 283, 126, null], "900 K": [123, 194, 168, null]}, "c": {"300 K": [387, 201, 63, null], "600 K": [141, 266, 115, null], "900 K": [6, 109, 147, null]}}, "conductivity_over_relaxation_time_1e18_per_ohm_m_s": {"300 K": [0.11, 1.1, 10, null], "600 K": [0.31, 1.1, 9.8, null], "900 K": [1.5, 1.9, 9.3, null]}, "conductivity_over_relaxation_time_by_axis_1e18_per_ohm_m_s": {"a": {"300 K": [0.15, 1.5, 14, null], "600 K": [0.43, 1.5, 13, null], "900 K": [2.1, 2.6, 13, null]}, "c": {"300 K": [0.03, 0.29, 2.5, null], "600 K": [0.087, 0.28, 2.3, null], "900 K": [0.44, 0.5, 2.1, null]}}, "undoped_seebeck_coefficient_microvolt_per_K": {"300 K": 239, "600 K": 136, "900 K": 101}, "undoped_seebeck_coefficient_with_scattering_by_density_of_states_microvolt_per_K": {"300 K": 564, "600 K": 313, "900 K": 229}, "undoped_seebeck_coefficient_by_axis_microvolt_per_K": {"a": {"300 K": 246, "600 K": 145, "900 K": 112}, "c": {"300 K": 172, "600 K": 46, "900 K": -8}}, "undoped_conductivity_over_relaxation_time_1e18_per_ohm_m_s": {"300 K": 0.0032, "600 K": 0.27, "900 K": 1.5}, "undoped_conductivity_over_relaxation_time_by_axis_1e18_per_ohm_m_s": {"a": {"300 K": 0.0044, "600 K": 0.37, "900 K": 2.1}, "c": {"300 K": 0.00094, "600 K": 0.079, "900 K": 0.43}}, "undoped_carriers_of_each_sign_per_cm3": {"300 K": 2.1e+16, "600 K": 1.9e+18, "900 K": 1.1e+19}, "fermi_level_below_the_valence_band_top_eV": {"300 K": [-0.04, 0.03, 0.16, null], "600 K": [-0.11, -0.03, 0.15, null], "900 K": [-0.09, -0.06, 0.12, null]}, "conductivity_mass_in_electron_masses": {"300 K": [0.26, 0.26, 0.28, null], "600 K": [0.27, 0.27, 0.29, null], "900 K": [0.29, 0.29, 0.31, null]}, "seebeck_mass_in_electron_masses": {"300 K": [0.46, 0.48, 0.51, null], "600 K": [0.49, 0.5, 0.51, null], "900 K": [0.51, 0.51, 0.53, null]}, "highest_power_factor_over_relaxation_time_1e10_W_per_m_K2_s": {"300 K": 5.6, "600 K": 15, "900 K": 27}, "doping_at_that_power_factor_per_cm3": {"300 K": 3e+19, "600 K": 9e+19, "900 K": 2e+20}, "seebeck_coefficient_at_that_power_factor_microvolt_per_K": {"300 K": 128, "600 K": 135, "900 K": 133}, "gap_of_these_bands_eV": 0.35}, "ground_state": {"method": "r²SCAN", "program": "dft", "energy_above_hull_meV_per_atom": 0, "magnetic_order": "none"}, "notes_on_the_results": {"notes": ["HSE06's levels were calculated at every k-point. A rough fit to them, from r²SCAN's bands, served only to choose the first of those k-points.", "The bands have a gap of 0.35 eV, against an overlap of 0.13 eV in r²SCAN with spin–orbit coupling.", "Within 0.3 eV of their top, the valence bands have maxima at Γ (one valley) and at Γ (one valley, 0.02 eV lower).", "The sums count the calculated bands' states within 1.2 eV of the band edges, with BoltzTraP2's limit on the Fermi function's argument (fd._FD_XMAX) set to 60. For the second set, our script finds the mean squared velocity at each energy in bins of 0.005 meV, on up to eight randomly shifted k-meshes.", "BoltzTraP2 interpolated the bands from 249 k-points that symmetry leaves distinct, and misses further points near the edges by about 1 meV. The crystal's lattice planes lie up to 8.5 Å apart, so each k-point near a band edge was put on a line of 20 across the zone, at right angles to those planes. As a check, the sums were repeated with lines of half as many, and with a Fourier series that is smoother from one line to the next, each time with other random shifts. That changes the given tables of Seebeck coefficients and conductivities by 4% or less, with a coefficient's size taken as at least 86 μV/K and at most 500.", "If the real crystal has a gap, even HSE06 may leave it too narrow or closed, since the structure was relaxed without one, which can move the bonds that set it.", "The undoped crystal's own electrons and holes change the coefficient by 10 μV/K or more up to 10¹⁹ per cm³ at 600 K and up to 10¹⁹ at 900 K, and the second set's often at heavier doping and lower temperature too. Those values hang on the gap, and on giving electrons and holes the same relaxation time.", "A null Seebeck coefficient at one doping is where the Fermi level would lie over 0.5 eV beyond the gap, which wasn't calculated.", "The remaining notes are on the crystal's structure and ground state.", "The ground state's bands, in r²SCAN, touch or overlap only slightly, and that functional can close a real gap."]}, "run_times": {"this_property": ["r²SCAN+SOC single point with band energies, 5 runs (6 atoms, 500 k-points): from 9 s (bands at 10 k-points) to 16 s (bands at 78 k-points) on 16 vCPUs (AMD EPYC), summing to 57 s.", "Gaussian-process model of a hybrid's correction to the bands, 3 runs: 1 s each on 4 vCPUs (AMD EPYC), summing to 3 s.", "HSE06+SOC single point with band energies, 4 runs (6 atoms, 75 k-points, light settings): from 66 s (bands at 12 k-points) to 9.4 min (bands at 157 k-points) on 16 vCPUs, summing to 16 min.", "BoltzTraP2, band interpolation and Boltzmann transport, 3 runs (6 atoms, 6 bands): from 25 s to 45 s (both of those: 249 irreducible k-points) on 4 vCPUs (AMD EPYC), summing to 1.8 min.", "BoltzTraP2, band interpolation and search for valleys (6 atoms, 6 bands, 117 irreducible k-points): 21 s on 4 vCPUs (AMD EPYC).", "Together these used 4.8 vCPU-hours."]}}